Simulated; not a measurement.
{"formula": "GdSi2", "space_group": "P6/mmm", "property": "plasma frequency and Fermi velocity", "method": {"name": "r²SCAN", "program": "The DFT code and BoltzTraP2 26.3.1", "known_error": "In our tests on 28 metals, its plasma frequencies missed the measured ones by 13% in the median and were mostly too high, most of all in the magnets Fe and FeSn, at 1.7 and 2.6 times the measured."}, "notes": ["BoltzTraP2 interpolated the bands from 392 irreducible k-points. The sums over the Fermi surface are at 300 K, without spin–orbit coupling. The plasma frequency is Drude's, unscreened. All electrons are taken to have one mean free path λ, which isn't calculated. Correlations that make electrons heavier are left out.", "These are the figures of the magnetic order that is given, and can change much with that order.", "The remaining notes are on the crystal's structure and ground state.", "r²SCAN can choose the wrong magnetic order in a metal."], "values": {"plasma_frequency_eV": 4.8, "rms_fermi_velocity_1e5_m_per_s": 7.24, "resistivity_times_mean_free_path_1e-16_ohm_m2": 16.5, "lowest_plasma_frequency_eV": 3.4, "highest_plasma_frequency_eV": 5.36, "resistivity_times_mean_free_path_along_best_axis_1e-16_ohm_m2": 13.5, "resistivity_times_mean_free_path_along_worst_axis_1e-16_ohm_m2": 29.1}, "structure": {"cell": {"a": 4.061, "c": 4.058}, "sites": [["Gd", "1a", 0, 0, 0], ["Si", "2d", "1/3", "2/3", 0.5]], "relaxed_in": "r²SCAN", "starting_structure": "a calculated one from the Materials Project"}, "ground_state": {"method": "r²SCAN", "program": "dft", "energy_above_hull_meV_per_atom": 46, "magnetic_order": "antiferromagnetic"}, "notes_on_the_results": {"notes": ["The plasma frequency is 5.36 eV in the ab plane and 3.40 along c, with a root mean square of 4.80. On their own k-mesh, these sums have 0.32 states per eV and atom at the Fermi level.", "The resistivity times λ is 13.5 × 10⁻¹⁶ Ω m² in the ab plane and 29.1 along c, with a harmonic mean of 16.5.", "The remaining notes are on the crystal's structure and ground state.", "Another structure of this formula, one from the Materials Project in space group I4_1/amd, lies 5 meV per atom below the crystal."]}, "run_times": {"this_property": ["r²SCAN single point with band energies (6 atoms, 864 k-points, bands at 76 k-points, spin-polarised): 20 s on 4 vCPUs (AMD EPYC).", "r²SCAN single point with band energies, 4 runs (6 atoms, 864 k-points, spin-polarised): from 8 s (bands at 150 k-points) to 13 s (bands at 320 k-points) on 16 vCPUs (AMD EPYC), summing to 41 s.", "BoltzTraP2, band interpolation and Boltzmann transport, 3 runs (6 atoms): from 13 s (10 bands, 76 irreducible k-points) to 17 s (12 bands, 392 irreducible k-points) on 4 vCPUs (Intel Xeon), summing to 47 s.", "Together these used 15 vCPU-minutes."]}}